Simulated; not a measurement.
{"formula": "K2LiGa3F12", "space_group": "R-3m", "property": "orbital make-up of the electronic states", "method": {"name": "r²SCAN, with Löwdin's projections of the states", "program": "our DFT code", "known_error": "In our tests on 61 crystals, our DFT code and VASP agreed within 0.05 eV on a centre and 1 point on a share nine times in ten, but another choice of orbitals often changes a share by 10 to 60% of itself, and typically moves a centre by 0.1 eV, or by 0.3 for an early metal's d and 0.7 for a metal's p."}, "notes": ["Our DFT code projects the states on free atoms' orbitals, made orthogonal by Löwdin's method, and our own script averages over energy, so counts and shares are approximate.", "A shell's centre is the mean energy of the middle 80% of its filled states, over all its element's atoms, and its marks are the means around their 10% and 90% points. Its count includes its share of the bonds, so a formally empty shell has one too.", "What a shell has below the lowest energy that is counted, as in the 2s bands of N, O and F, is left out, so its count can be short.", "Energies are from the valence-band top, and states are counted down to −12 eV, or −17 for K 3p and Ga 4s. A shell may have gaps between its marks, so its centre is a mean and needn't be a level. Weight in a distant band can pull a mark far out, and the centre too.", "The shares of the highest filled and the lowest empty state are means over any states that are degenerate with them. Those within 0.3 eV can differ, since a flatter band nearby can outweigh that state.", "The remaining notes are on the crystal's structure and ground state.", "The gap of a halide in r²SCAN is typically 25 to 35% too narrow, by our tests."], "caution": "Some of these results are doubtful; see the notes after them.", "structure": {"cell": {"a": 7.209, "c": 17.098}, "sites": [["K", "6c", 0, 0, 0.3528], ["Li", "3a", 0, 0, 0], ["Ga", "9d", 0.5, 0, 0.5], ["F", "18h", 0.1284, 0.8716, 0.188], ["F", "18h", 0.137, 0.863, 0.9377]], "relaxed_in": "r²SCAN", "starting_structure": "a calculated one from the Alexandria database"}, "values": {"filled_shells": {"K 3p": {"electrons_per_atom": 6.0, "centre_eV": -10.14, "lower_mark_eV": -10.2, "upper_mark_eV": -10.1}, "Ga 4s": {"electrons_per_atom": 0.4, "centre_eV": -5.22, "lower_mark_eV": -5.9, "upper_mark_eV": -3.0}, "Ga 4p": {"electrons_per_atom": 0.6, "centre_eV": -3.18, "lower_mark_eV": -4.8, "upper_mark_eV": -1.4}, "F 2p": {"electrons_per_atom": 5.7, "centre_eV": -1.57, "lower_mark_eV": -4.1, "upper_mark_eV": -0.3}}, "shares_within_0.3_eV_of_the_valence_band_top_percent": {"F 2p": 98, "the rest": 1}, "shares_within_0.3_eV_of_the_conduction_band_bottom_percent": {"Ga 4s": 28, "F 2p": 8, "Ga 4p": 1, "the rest": 63}, "shares_of_the_highest_filled_state_percent": {"F 2p": 99, "the rest": 1}, "shares_of_the_lowest_empty_state_percent": {"Ga 4s": 27, "F 2p": 7, "the rest": 67}}, "ground_state": {"method": "r²SCAN", "program": "our DFT code", "energy_above_hull_meV_per_atom": 27, "magnetic_order": "none"}, "notes_on_the_results": {"notes": ["The highest energy at which K 3p holds most of the states is −10.05 eV, and the next band begins 4.00 eV above that.", "The rest of the states lies in shells that aren't named, such as most elements' outer s, or in no orbital, as between the atoms. At the conduction-band bottom it is so large that the named shells are a poor description. Most metals' empty p shells aren't projected on, so their neighbours' counts and shares take in part of that weight."]}, "run_times": {"this_property": ["Our DFT code, r²SCAN single point with density of states (18 atoms, 5×5×5 k-mesh, 10×10×10 k-mesh for the density of states): 32 s on 16 vCPUs (Intel Xeon)."]}}